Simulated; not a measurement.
{"fragment": "Al(C2H5)3", "formula": "AlC6H15", "covered_by": "CO*, 4 in the cell, or 4.3 a nm²", "face": "NiAl(110)", "about": "Part of a network of reactions for the thermal atomic layer deposition of NiAl on itself. The slab was cut from the crystal at rev-vdW-DF2's lattice (a = 2.881 Å), and is 6.2 Å thick, with its lowest 50% of atoms held and Al and Ni outermost. In rev-vdW-DF2 it had the lowest surface energy of 8 endings of 5 low-index faces that aren't polar, each in its smallest cell, at chemical potentials midway between those of the film's equilibria with its two neighbouring solids. In rev-vdW-DF2's tests of this slab with Cl, CO and an adatom, a finer k-mesh than the energies' moved an energy of adsorption by up to 0.02 eV (1.2%), a wider cell (where the site was the same) by 0.01 eV (1.1%), and more held layers by 0.04 eV (2.9%), where the percentages are of those energies' mean size.", "method": "Plane-wave PAW DFT in our DFT code. rev-vdW-DF2 made the structures and vibrations, from starts that learned potentials proposed, and r²SCAN+rVV10, optB88-vdW and RPBE are single points on those structures. optB88-vdW is close kin to rev-vdW-DF2, so their agreement shows little. RPBE has no dispersion, so it binds large fragments too weakly, to the slab and to each other. A star marks what is adsorbed. Energies are electronic, with no zero-point energy unless they say so. PET-MAD ran with D3 dispersion. The slab is Al32Ni32, with its lowest 32 atoms held, in a cell of 0.94 nm² by 27.5 Å, with a dipole correction. Its k-mesh is 2×2 shifted for structures and 3×3 for energies, which are extrapolated from a Gaussian smearing of 0.2 eV. Each energy had a search for lower electronic states. rev-vdW-DF2's also tested for a magnet, and the other methods have spin only where it found one. In a bond or a structure the slab's atoms are marked (s) and the layer's (l), and z is from the slab's highest atom under the layer alone. Atoms count as bonded within 1.22 times the sum of their covalent radii plus 0.1 Å, and hollows of different stacking aren't told apart. Wavenumbers are with the slab held still, so by the reduced mass the stretch of a bond to one of its atoms is too low, by up to about half where that atom is much the lighter. The layer is held still too, so the stretch of a heavy atom's bond to one of its light atoms can be several times too low. The layer's copies are spectators, and whatever the equation names is added to them. Every structure has that same count, which stay whole on the slab but are arranged anew, and its energy is taken against the layer alone, as its own search arranged it, which needn't be the lowest way. What is added can squeeze the spectators into the rest of a small cell, which can cost more than on a wide face at this coverage. Only a metal atom that is added, bare or in a complex, may bond to spectators, and not if one of its ligands is their like. Any other bond to one counts as another species, and so as another step. Whether such a layer would form, or last at a process's temperature, isn't tested here.", "the_layer_alone_in_rev-vdW-DF2": {"copies_by_their_bonds": {"C to 1 Ni": 4}}, "known_errors": ["Against 9 binding energies of H, O and small molecules on Ru, Rh and Ir, derived from measurements, the mean absolute error was 0.33 eV (29% of the mean size) in rev-vdW-DF2, 0.49 (43%) in r²SCAN+rVV10, 0.33 (29%) in optB88-vdW and 0.29 (25%) in RPBE. In rev-vdW-DF2, all of them were too strong. RPBE's error is mostly that of NH₃ and two alkanes, which it binds too weakly or not at all. In rev-vdW-DF2, 7 differences between them of over 0.2 eV (0.61 on average) were 25% off, and 100% had the right sign. So rev-vdW-DF2 missed our pass mark (0.2 eV and 25%, with differences under 50% off and 85% right in sign). Trends between faces are barely tested. No measured case had a halogen, a precursor or a large ligand, or was on Mo or a compound.", "In all 26 whole reactions that were checked against tabulated enthalpies (of metal halides, carbonyls and RuO₄), all four methods put the way from the gaseous precursor to the film too far uphill, by a mean 1.6 to 1.9 eV a molecule (47% to 57% of the mean size). Their spread doesn't show this error, and how it's shared among the steps is unknown.", "That check is of clean faces. Among spectators only two values were checked, water's binding among O on Ru and CO's barrier to burning among O on Rh (with 0.44 of a layer, against the measured 0.5), and the mean absolute error was 0.18 eV (20% of the mean size) in rev-vdW-DF2, 0.33 (37%) in r²SCAN+rVV10, 0.18 (21%) in optB88-vdW and 0.27 (30%) in RPBE. These are too few for a pass.", "A lower arrangement may exist. A fragment that is no step's reactant has seldom had such a start.", "Of 161 random states and tops on covered faces, a search twice as long from another seed found one lower by over 0.1 eV for 29 (18%), by 1.12 eV at most, and only a higher one for 25. It found one for 1 of the 2 that had none.", "In 14 random cases with no spin in the narrower cells, VASP's r²SCAN+rVV10 gave the saddles' heights over their two ends within 0.008 eV of this program's on average (1.0% of their mean size), and 0.04 eV at worst."], "search": "The learned potential PET-MAD relaxed 56 starts, and then 32 changes to the lowest. The starts brought the free molecule down onto the layer or into a hole in it, or took its poses from the clean face, so a lower form may lie behind a barrier. Some were set aside, as it broke up (12 starts). Another learned potential relaxed the lowest again. DFT relaxed 6 of the proposed structures.", "reaction": "Al(C2H5)3(g) → Al(C2H5)3*", "its_energy_eV": {"covered": {"rev-vdW-DF2": -1.18, "r²SCAN+rVV10": -1.42, "optB88-vdW": -1.26, "RPBE": 0.8, "range": "2.22 eV, 191% of their mean size (0.24 eV without RPBE)", "signs": "differ, but only by RPBE's"}, "clean": {"rev-vdW-DF2": -1.2, "r²SCAN+rVV10": -1.37, "optB88-vdW": -1.25, "RPBE": 0.16}}, "rise_from_the_clean_face_eV": {"rev-vdW-DF2": 0.02, "r²SCAN+rVV10": -0.05, "optB88-vdW": -0.01, "RPBE": 0.64, "range": "0.69 eV, 383% of their mean size (0.07 eV without RPBE)", "signs": "differ, but only by RPBE's"}, "entrance": "PET-MAD pressed the molecule through the layer onto the slab and lifted it off in several ways, and DFT relaxed only the highest point of the lowest one or two, with the height of its centre held and springs that keep its bonds from stretching far, which can raise it. A point whose layer then moved by over 0.8 Å is passed over, so the easiest way in may be lower. It lay 4.6 Å from the slab, and at -0.18 eV against the free molecule in rev-vdW-DF2. So no clear barrier over the gas was seen, but the potential may hide one further in.", "in_rev-vdW-DF2": {"bonded": "Al to 2 Al and 2 Ni; C to 1 Ni", "bonded_on_the_clean_face": "Al to 2 Al and 2 Ni; C to 1 Al", "bonds_to_the_slab_Å": {"Al1–Ni(s)": [2.51, 2.53], "Al1–Al(s)": [2.93, 3.01], "C16–Ni(s)": [2.12]}, "own_bonds_Å": {"Al1–C2": 2.03, "C2–C5": 1.54, "Al1–C9": 2.0, "C9–C12": 1.53, "Al1–C16": 2.35, "Al1–H18": 1.98, "C16–C19": 1.53}, "bader_charge_e": 0.24, "bader_charges_e": {"Al1": 2.04, "C2": -0.63, "C5": 0.03, "C9": -0.63, "C12": 0.03, "C16": -0.36, "C19": 0.03}, "work_function_eV": {"the_layer_alone": 5.25, "with_it": 4.82}, "wavenumbers_cm-1": "63 67 78 95 103 126 134 140 152 160 179 200 217 226 245 254 275 312 369 505 552 588 606 611 883 894 901 923 931 953 970 980 990 1142 1150 1184 1192 1204 1209 1348 1354 1361 1378 1394 1423 1431 1432 1439 1443 1445 1452 2761 2858 2886 2900 2910 2912 2916 2921 2961 2967 2976 2983 2995 3002 3002", "to_the_nearest_spectators_Å": ["H10–C(l) 2.78", "H10–C(l) 2.79", "H4–C(l) 2.82"], "structure_Å": "Al1 0.00 0.00 2.03; C2 -0.82 1.64 2.89; H3 -0.02 2.40 2.79; H4 -1.68 2.07 2.34; C5 -1.19 1.48 4.37; H6 -2.04 0.78 4.50; H7 -0.35 1.08 4.96; H8 -1.49 2.44 4.82; C9 1.33 -0.77 3.30; H10 1.83 -1.69 2.94; H11 0.75 -1.10 4.19; C12 2.37 0.27 3.72; H13 2.96 0.63 2.86; H14 1.90 1.16 4.17; H15 3.10 -0.12 4.45; C16 -1.72 -1.60 2.19; H17 -2.82 -1.53 2.14; H18 -1.58 -0.79 2.95; C19 -1.37 -2.92 2.89; H20 -0.29 -3.11 2.92; H21 -1.74 -2.93 3.93; H22 -1.84 -3.77 2.36; Al(s) 1.56 -1.49 -0.07; Al(s) -1.74 0.91 -0.14; Ni(s) -0.98 -1.42 0.21; Ni(s) 0.73 0.81 -0.25; C(l) 2.35 -4.14 1.74; C(l) 4.36 -1.74 1.76; C(l) -4.24 1.06 1.73"}, "doubts": ["Some of these results are doubtful; see the notes after them."], "notes_on_the_results": {"doubts": ["On PET-MAD 12 of 56 starts of Al(C2H5)3* broke up, so it may split where it reaches the slab, as most of those starts put it in a ready hole in the layer. Its state is only the lowest that stayed whole."]}, "run_times": ["a search for a fragment's layers with the learned potential PET-MAD (104 atoms): 2,151 s on 16 vCPUs (AMD EPYC).", "anneals by molecular dynamics, and relaxations with a learned potential, and not DFT (72 atoms): 95 s on one shared H100.", "relaxations with a learned potential, and not DFT, 2 runs (72 to 94 atoms): 1 s each on one shared H100.", "rev-vdW-DF2 relaxation of a slab in our DFT code, 11 runs (72 to 94 atoms): 40 to 388 s each on 16 vCPUs (AMD EPYC, Intel Xeon).", "rev-vdW-DF2 single point on a slab in our DFT code, with a search for lower electronic states, 8 runs (72 to 94 atoms): 28 to 637 s each on 16 vCPUs (AMD EPYC, Intel Xeon).", "a search for a fragment's poses with the learned potential PET-MAD (86 atoms): 946 s on 16 vCPUs (AMD EPYC).", "a search for a fragment's poses among spectators with the learned potential PET-MAD (94 atoms): 807 s on 16 vCPUs (AMD EPYC).", "r²SCAN+rVV10 single point on a slab in our DFT code, with a search for lower electronic states, 4 runs (72 to 94 atoms): 111 to 241 s each on 16 vCPUs (AMD EPYC).", "optB88-vdW single point on a slab in our DFT code, with a search for lower electronic states, 4 runs (72 to 94 atoms): 41 to 129 s each on 16 vCPUs (AMD EPYC, Intel Xeon).", "RPBE single point on a slab in our DFT code, with a search for lower electronic states, 4 runs (72 to 94 atoms): 29 to 92 s each on 16 vCPUs (AMD EPYC, Intel Xeon).", "rev-vdW-DF2 force constants of an adsorbate by finite differences in our DFT code, 4 runs (94 atoms): 332 to 837 s each on 16 vCPUs (AMD EPYC, Intel Xeon).", "rev-vdW-DF2 relaxation with a molecule's height held in our DFT code, with the learned potential PET-MAD choosing the steps, 2 runs (94 atoms): 89 to 178 s each on 16 vCPUs (AMD EPYC, Intel Xeon)."]}